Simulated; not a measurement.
{"formula": "RaNb2O6", "space_group": "P2_1/c", "property": "relaxed structure and formation energy", "method": {"name": "r²SCAN", "program": "dft", "known_error": "On oxides and halides in our tests, it missed measured formation enthalpies by 0.07 eV per atom and volumes by 1% on average."}, "notes": ["A learned potential took the relaxation's first steps, and DFT finished it. No distortion of lower symmetry was looked for, except any that an order of spins or orbitals brings, so the crystal may be unstable against one.", "The values with spin–orbit coupling rest on a further run, with no atom moved. All the others leave it out.", "The hull is built from a list of measured and predicted phases of these elements, in the same method. Most of those were relaxed by a learned potential and then loosely by DFT, which in a few left the potential's cell as it was.", "In our tests the cohesive energies of 22 transition metals missed by 0.4 eV per atom on average, and a compound carries its elements' errors in proportion.", "A label such as O1 counts that element's sites, in the structure's order.", "The formation energy is relative to bcc Ra, bcc Nb and O₂ molecules.", "Nearly all the compounds of Ra from which the hull is built are copies of like elements' compounds, so a missing competing phase is likelier than usual.", "Radium has no stable isotope, so this crystal is radioactive.", "In a wide-gap oxide of Ti, V, Nb, Ta, Mo or W, the gap in r²SCAN is typically 0 to 15% below the measured edge of absorption, by our tests."], "values": {"formation_energy_eV_per_atom": -3.084, "energy_above_hull_meV_per_atom": 0, "cohesive_energy_eV_per_atom": 6.57, "band_gap_eV": 3.14, "gap_is_direct": false, "least_direct_gap_eV": 3.64, "density_g_per_cm3": 6.52, "volume_Å3_per_atom": 14.37, "magnetic_order": "none", "formation_energy_with_spin_orbit_eV_per_atom": -3.084, "band_gap_with_spin_orbit_eV": 3.14, "least_direct_gap_with_spin_orbit_eV": 3.61, "dimensions_of_bonding": 3, "is_polar": false, "nearest_neighbours_Å": {"Nb–O": 1.85, "Ra–O": 2.77}, "neighbours": {"Ra": "10 O at 2.77 to 3.08 Å [2 more O at 3.66 Å]", "Nb": "6 O at 1.85 to 2.18 Å [NbO₆ octahedron, uneven bonds, angles 75 to 109°]", "O1": "2 Nb at 1.85 and 2.18 Å (169° apart) and 1 Ra at 3.08 Å", "O2": "2 Nb at 1.90 and 2.09 Å (138° apart) and 2 Ra at 2.99 and 3.02 Å", "O3": "2 Nb at 1.91 and 2.15 Å (105° apart) and 2 Ra at 2.77 and 2.78 Å"}, "shortest_distances_of_other_pairs_Å": {"Nb–Nb": 3.21, "Ra–Nb": 3.72}, "lowest_mixture_of_other_formulas": [{"formula": "Ra2Nb2O7", "space_group": "Cmc2_1", "share_of_atoms": 0.611, "formation_energy_eV_per_atom": -3.099, "structure_is_by_analogy": true}, {"formula": "Nb2O5", "space_group": "C2/c", "share_of_atoms": 0.389, "formation_energy_eV_per_atom": -2.889, "structure_is_from": "the Materials Project"}], "energy_above_that_mixture_meV_per_atom": -67}, "structure": {"cell": {"a": 4.015, "b": 6.145, "c": 10.484, "beta": 90.43}, "sites": [["Ra", "2a", 0, 0, 0], ["Nb", "4e", 0.4587, 0.043, 0.3495], ["O", "4e", 0.0003, 0.5741, 0.154], ["O", "4e", 0.4987, 0.6288, 0.6998], ["O", "4e", 0.503, 0.1942, 0.534]], "relaxed_in": "r²SCAN", "before_relaxation": {"source": "a guess, made by putting other elements into another crystal's structure, with its cell estimated from like compounds, by learned potentials and a fit to DFT's volumes", "space_group": "P2_1/c", "cell": {"a": 4.098, "b": 6.089, "c": 10.497, "beta": 90.42}, "sites": [["Ra", "2a", 0, 0, 0], ["Nb", "4e", 0.4445, 0.036, 0.3501], ["O", "4e", 0.0011, 0.5545, 0.1534], ["O", "4e", 0.4992, 0.6442, 0.7026], ["O", "4e", 0.4997, 0.1973, 0.5288]]}}, "notes_on_the_results": {"notes": ["Through its 10 O, Ra shares faces with 2 Ra and 4 Nb, and corners with 8 Nb. Through its 6 O, Nb shares faces with 2 Ra, an edge with 1 Nb, and corners with 4 Ra and 4 Nb (Nb–O–Nb 138 to 169°).", "Another structure of this formula, one built by analogy with a form of BaNb₂O₆, in space group C222_1, lies 4 meV per atom below the crystal, which counts as a tie, and has nearly the same volume.", "The relaxed crystal is itself among the listed phases, one built by analogy with a form of BaNb₂O₆.", "No moments survive from a start with parallel spins.", "The band gap is indirect, from the zone-boundary point k = (0.5, 0, 0) to Γ. The least direct gap lies at Γ. Here k is in the reciprocal axes of the conventional cell."]}, "run_times": {"relaxation_and_ground_state": ["The learned potential PET-MAD, first guess at the structure, which DFT may not use (18 atoms): 11 s on 4 vCPUs (AMD EPYC).", "r²SCAN single point, 2 runs (18 atoms): 16 s (24 k-points) and 60 s (36 k-points, spin-polarised) on 4 vCPUs (Intel Xeon).", "r²SCAN single point (18 atoms, 150 k-points): 19 s on 16 vCPUs (Intel Xeon).", "r²SCAN relaxation (18 atoms, 36 k-points, 13 steps): 30 s on 16 vCPUs (AMD EPYC).", "r²SCAN single point with band energies (18 atoms, 36 k-points, bands at 67 k-points): 21 s on 16 vCPUs (Intel Xeon).", "r²SCAN single point with band energies (18 atoms, 36 k-points, bands at 10 k-points): 27 s on 4 vCPUs (Intel Xeon).", "r²SCAN+SOC single point with band energies (18 atoms, 24 k-points, bands at 10 k-points): 24 s on 16 vCPUs (AMD EPYC).", "Together these used 33 vCPU-minutes."]}}